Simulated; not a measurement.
{"formula": "C4H12N6", "space_group": "P2_1/c", "property": "orbital make-up of the electronic states", "method": {"name": "r²SCAN+rVV10, with Löwdin's projections of the states", "program": "our DFT code", "known_error": "In our tests on 61 crystals, our DFT code and VASP agreed within 0.05 eV on a centre and 1 point on a share nine times in ten, but another choice of orbitals often changes a share by 10 to 60% of itself, and typically moves a centre by 0.1 eV, or by 0.3 for an early metal's d and 0.7 for a metal's p."}, "notes": ["Our DFT code projects the states on free atoms' orbitals, made orthogonal by Löwdin's method, and our own script averages over energy, so counts and shares are approximate.", "A shell's centre is the mean energy of the middle 80% of its filled states, over all its element's atoms, and its marks are the means around their 10% and 90% points. Its count includes its share of the bonds, so a formally empty shell has one too.", "Energies are from the valence-band top, and states are counted down to −12 eV. A shell may have gaps between its marks, so its centre is a mean and needn't be a level. Weight in a distant band can pull a mark far out, and the centre too.", "The shares of the highest filled and the lowest empty state are means over any states that are degenerate with them. Those within 0.3 eV can differ, since a flatter band nearby can outweigh that state.", "The rest of the states lies in shells that aren't named, such as most elements' outer s, or in no orbital, as between the atoms.", "The remaining notes are on the crystal's structure and ground state.", "In a crystal of molecules, the gap in r²SCAN+rVV10 was typically 35 to 45% narrower than by G₀W₀ in our tests."], "caution": "Some of these results are doubtful; see the notes after them.", "values": {"filled_shells": {"C 2p": {"electrons_per_atom": 2.7, "centre_eV": -6.38, "lower_mark_eV": -8.8, "upper_mark_eV": -3.4}, "H 1s": {"electrons_per_atom": 0.6, "centre_eV": -6.05, "lower_mark_eV": -10.2, "upper_mark_eV": -2.4}, "N 2p": {"electrons_per_atom": 3.4, "centre_eV": -4.52, "lower_mark_eV": -8.9, "upper_mark_eV": -0.5}}, "shares_within_0.3_eV_of_the_valence_band_top_percent": {"N 2p": 76, "H 1s": 12, "C 2p": 4, "the rest": 8}, "shares_within_0.3_eV_of_the_conduction_band_bottom_percent": {"H 1s": 40, "C 2p": 16, "N 2p": 6, "the rest": 38}, "shares_of_the_highest_filled_state_percent": {"N 2p": 76, "H 1s": 14, "C 2p": 3, "the rest": 8}, "shares_of_the_lowest_empty_state_percent": {"H 1s": 40, "C 2p": 17, "N 2p": 5, "the rest": 38}}, "structure": {"cell": {"a": 6.168, "b": 4.774, "c": 12.529, "beta": 117.71}, "sites": [["C", "4e", 0.2096, 0.1873, 0.4611], ["C", "4e", 0.2821, 0.5971, 0.1326], ["H", "4e", -0.0002, 0.0398, 0.1041], ["H", "4e", 0.1523, 0.5687, 0.2561], ["H", "4e", 0.2603, 0.009, 0.4215], ["H", "4e", 0.3348, 0.769, 0.0903], ["H", "4e", 0.3745, 0.1925, 0.0184], ["H", "4e", 0.4459, 0.0264, 0.688], ["N", "4e", 0.0412, 0.1386, 0.8632], ["N", "4e", 0.1058, 0.0874, 0.5384], ["N", "4e", 0.1868, 0.7193, 0.2074]], "relaxed_in": "r²SCAN+rVV10", "starting_structure": "a measured one from the Crystallography Open Database"}, "ground_state": {"method": "r²SCAN+rVV10", "program": "our DFT code", "energy_above_hull_meV_per_atom": 281, "magnetic_order": "none"}, "notes_on_the_results": {"notes": ["What a shell has below the lowest energy that is counted, as in the 2s bands of N, O and F, is left out, so its count can be short. That limit may run through a band here, so the marks and centres of H 1s may depend on it.", "The remaining notes are on the crystal's structure and ground state.", "Its volume ends 6% smaller than in the measured structure from which it began. The calculation leaves out thermal and zero-point expansion."]}, "run_times": {"this_property": ["Our DFT code, r²SCAN+rVV10 single point with density of states (44 atoms, 72 k-points, 540-point k-mesh for the density of states): 43 s on 16 vCPUs (AMD EPYC)."]}}